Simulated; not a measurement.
{"formula": "MoRhPt", "space_group": "Imm2", "property": "orbital make-up of the electronic states", "method": {"name": "r²SCAN, with Löwdin's projections of the states", "program": "our DFT code", "known_error": "In our tests on 61 crystals, our DFT code and VASP agreed within 0.05 eV on a centre and 1 point on a share nine times in ten, but another choice of orbitals often changes a share by 10 to 60% of itself, and typically moves a centre by 0.1 eV, or by 0.3 for an early metal's d and 0.7 for a metal's p."}, "notes": ["Our DFT code projects the states on free atoms' orbitals, made orthogonal by Löwdin's method, and our own script averages over energy, so counts and shares are approximate.", "A shell's centre is the mean energy of the middle 80% of its filled states, over all its element's atoms, and its marks are the means around their 10% and 90% points. Its count includes its share of the bonds, so a formally empty shell has one too.", "Energies are from the Fermi level, and states are counted down to −12 eV, or −17 for Mo 4d. A shell may have gaps between its marks, so its centre is a mean and needn't be a level. Weight in a distant band can pull a mark far out, and the centre too.", "Densities of states are of both spins, and are converged to about 5%, except beside narrow peaks and in dips. Those at the Fermi level are averaged over about 0.1 eV, so beside a steep edge they take in its tail.", "The rest of the states lies in shells that aren't named, such as most elements' outer s, or in no orbital, as between the atoms. Most metals' empty p shells aren't projected on, so their neighbours' counts and shares take in part of that weight.", "These states are calculated without spin–orbit coupling, which would split Pt 5d."], "values": {"filled_shells": {"Mo 4d": {"electrons_per_atom": 5.1, "centre_eV": -2.95, "lower_mark_eV": -5.9, "upper_mark_eV": -0.6}, "Rh 4d": {"electrons_per_atom": 8.2, "centre_eV": -2.83, "lower_mark_eV": -5.6, "upper_mark_eV": -0.8}, "Pt 5d": {"electrons_per_atom": 8.8, "centre_eV": -4.03, "lower_mark_eV": -5.9, "upper_mark_eV": -1.3}}, "states_at_the_fermi_level_per_eV_per_atom": 0.59, "mean_states_per_eV_per_atom_in_ranges_from_the_fermi_level": {"−1.5 to 0 eV": 1.09, "−0.3 to 0 eV": 0.74, "0 to 0.3 eV": 0.58, "0 to 1.5 eV": 0.7}, "shares_at_the_fermi_level_percent": {"Mo 4d": 43, "Rh 4d": 28, "Pt 5d": 17, "the rest": 12}, "states_at_the_fermi_level_per_eV_per_atom_of_its_element": {"Mo 4d": 0.75, "Rh 4d": 0.5, "Pt 5d": 0.3}}, "structure": {"cell": {"a": 2.731, "b": 3.887, "c": 8.294}, "sites": [["Mo", "2a", 0, 0, 0], ["Rh", "2a", 0, 0, 0.3414], ["Pt", "2a", 0, 0, 0.6692]], "relaxed_in": "r²SCAN", "starting_structure": "a calculated one from the Alexandria database"}, "ground_state": {"method": "r²SCAN", "program": "our DFT code", "energy_above_hull_meV_per_atom": 1, "magnetic_order": "none"}, "notes_on_the_results": {"notes": ["Within 1.5 eV of the Fermi level the density of states, per eV and atom and averaged over about 0.1 eV, is highest (1.49) at −1.10 eV. Within 1.5 eV of the Fermi level it is lowest (0.52) at +0.95 eV."]}, "run_times": {"this_property": ["Our DFT code, r²SCAN single point with density of states (3 atoms, 14×14×14 k-mesh, 25×25×25 k-mesh for the density of states): 22 s on 16 vCPUs (AMD EPYC)."]}}